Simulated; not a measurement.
{"formula": "Ti3RhC", "space_group": "Imma", "property": "Bader charges", "method": {"name": "r²SCAN, with Bader's analysis of the density", "program": "our DFT code", "known_error": "In our tests on over 100 crystals, our DFT code's and VASP's mean charges of an element differed by 0.01 e in the median, and by about 0.3 e at most, in perchlorates, where our DFT code's match a calculation with all the electrons."}, "notes": ["A Bader charge is not an oxidation state: in a salt it's usually smaller, and in an alloy it also counts how the atoms share the space.", "Our own script averages the atoms' charges, and gives any maximum of the density on a bond between two like atoms of a non-metal or metalloid to those atoms.", "Electrons between the atoms, as in an electride, count as an atom's unless the density has a maximum there."], "values": {"mean_charges_e": {"Ti": 1.47, "Rh": -2.23, "C": -2.18}, "mean_basin_volumes_Å3": {"Ti": 10.1, "Rh": 26.5, "C": 13.5}}, "structure": {"cell": {"a": 5.863, "b": 8.181, "c": 5.85}, "sites": [["Ti", "4e", 0, 0.25, 0.0909], ["Ti", "8g", 0.25, 0.5493, 0.25], ["Rh", "4e", 0, 0.25, 0.5077], ["C", "4a", 0, 0, 0]], "relaxed_in": "r²SCAN", "starting_structure": "a calculated one from the Open Quantum Materials Database"}, "ground_state": {"method": "r²SCAN", "program": "our DFT code", "energy_above_hull_meV_per_atom": 68, "magnetic_order": "none"}, "run_times": {"this_property": ["Our DFT code, r²SCAN single point with Bader charges (10 atoms, 600 k-points): 48 s on 4 vCPUs (Intel Xeon)."]}}